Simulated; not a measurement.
{"film": "amorphous In–Ga oxide (In:Ga = 1:2)", "defect": "one F in place of an O", "series": "F atoms in place of O in amorphous In–Ga oxide (In:Ga = 1:2), from site to site", "method": "Plane-wave PAW DFT in our DFT code, at the one k-point (¼, ¼, ¼) and at the film's own fixed lattice. r²SCAN found the structures, with the middle of a smooth cutoff at 330 eV in the searches and then at 540 eV. HSE06, DD-PBE0 and HISS are single points at those structures, at 510 eV. DD-PBE0 has 1/ε∞ = 0.284 of exact exchange, by the film's calculated ε∞, and HISS is a double range-separated hybrid. An even number of electrons was relaxed without spin, and then tested for a lower magnetic state in r²SCAN, but not in the hybrids. \"HSE06, relaxed\" is no single point, but has each structure converged again in HSE06. At each charge DFT relaxed starting structures about the site. Where a first round of those gave a form of the wanted sort, with an even number of electrons, a learned potential proposed more. The lowest form of that sort was taken, which needn't be the lowest in the cell. Where hops were searched, it then settled, step by step, into any lower minimum that it reaches with its charge kept, either over less than 0.2 eV or, if that minimum is no hop away, by a way no higher than its lowest hop. The film wasn't annealed about it. At +1 it's the ion F⁻ at the chosen O's site, or within 2.5 Å of it. At −1, r²SCAN searched for a form that traps two further electrons on metals, of which one lies within 4.2 Å of that site or of the ion. Where there is none, or the level (+1/−1) lies over the conduction edge, it's a shallow donor as far as this search shows, and any such trap is at most metastable. Its starts had the ion at or beside its site, so that form and level are for an ion that has had no time to diffuse away. Parting into a neutral vacancy and a distant ion is often lower, and is estimated apart, where both were calculated. That adds the vacancy's formation energy to that of the added ion that is its cell's lowest in r²SCAN, with no interaction or barrier. Charge 0 wasn't searched, since all three traps of one electron that we tested gave it to the band in a larger cell. A formation energy has the Fermi level at the same method's conduction edge, counts F from ½F₂ and O from ½O₂ at rest, and has Kumagai and Oba's correction for a charge's images. A level (q/q′) is the Fermi level at which those charges' lowest forms tie. Unless they say otherwise, levels are counted from the same method's conduction edge in the perfect cell, with its atoms at rest, so a positive one is in the band. The valence edge is that cell's highest filled level, and a level under it means that the holes would rather be in the band. Two charges' forms may lie at different places, and what is calculated from both then includes the energy of that move. The edges are from a 2×2×2 mesh through Γ. Electrons that spread over more than a quarter of the atoms are the band's, and give no value. Atoms' charges and spins, lengths and harmonic wavenumbers are r²SCAN's, the last with all but the defect's own atoms held. A free energy adds the ideal gases, those atoms' modes and an O₂'s spin states, less the chosen O's three modes for each O of the film that those atoms include or replace, and no other change in the film's vibrations or edges. To see whether the glass itself had relaxed, each of r²SCAN's forms was undone and relaxed, which can miss a gain. A form one hop away wasn't, and may include one. It's the end of a hop that was recorded, and others may end lower. In, Ga and Zn count as bonded to O, F or N within 2.65, 2.35 and 2.5 Å, and to Cl within 0.35 more. Two anions are bonded within 2.1 Å, or 2.3 with Cl. A metal's count of O leaves out an added O₂. Its bond to O is broken or made if it passes that length by 0.15 Å on both sides. Coordinates are in Å from the middle of the defect's anions, or from the O that has most of a lone hole, as are a form's distances to the chosen site and to other forms. The film's change leaves out any atom that is added or taken out, with its bonds.", "film's_making": "The film is modelled by 8 cubic, periodic and stoichiometric cells of 180 atoms, with no surface and no hydrogen of their own. A learned potential cooled each from a melt, at 10 K/ps from 1,900 to 700 K, at no pressure. r²SCAN relaxed the cells to zero pressure, though a cube keeps a shear stress of about 1 GPa, and aged them: it put a vacancy (neutral, and +2) or a proton at each O, or a hydride beside each metal atom, relaxed, undid that and relaxed again, and kept any form that was over 0.04 eV lower with no O–O or metal–metal bond. A wider search can still find lower ones. A sputtered or ALD film isn't made so, and its structure may differ.", "known_errors": "At 30 sites of ten such defects in three compositions, r²SCAN's search was repeated with up to twice the starts and other random shakes. Of their 55 forms, 51 kept their energy within 0.05 eV. The other four differed by 0.3 to 0.5 eV (20 to 35% of r²SCAN's mean gap), two each way, so a search can miss a lower form. The two that fell were among the five traps beside F or Cl, so the level (+1/−1) may well be too high, there by 0.15 eV. In cells four times as large, relaxed again in r²SCAN at the lower cutoff and with no new search, 55 formation energies moved by 0.13 eV, and 39 levels by 0.12 (root mean squares; both about 9% of that gap). Those of charged added O, of two holes and of two trapped electrons moved by up to 0.5. At the same structures, 16 r²SCAN levels differed in VASP by 0.04 eV, and 47 formation energies by 0.08 (root mean squares; 3 and 6% of that gap). From each method's conduction edge, 27 two-electron levels of added O, and of N, F or Cl in an O's place, lay on average 0.60 eV higher in r²SCAN than in the RPA with G₀W₀'s edge, and 0.42 higher in HSE06 (20 and 14% of G₀W₀'s gap). DD-PBE0's and HISS's differed from the RPA's by 2 and 4% of it (root mean squares).", "lab_check": "No energy or level of this defect in an amorphous film was compared with a measurement, so those and their trends with composition are unchecked. In crystals, the enthalpies of making ZnF₂ and GaF₃ from their metals' oxides and F₂, with O₂ given off, were compared with measured ones, at 298 K and with r²SCAN's harmonic modes. HSE06's were 2.5% off (0.05 eV for each F; a root mean square), within our bar of 0.2 eV, r²SCAN's and DD-PBE0's 3%, and HISS's 6%. In crystalline In₂O₃ and ZnO, r²SCAN's search found no form that traps further electrons. That agrees with measured films of In₂O₃ and (Mg,Zn)O, in which F is a shallow donor, though most of their F gives no carrier. HSE06's gap of amorphous InGaZnO₄ is 21% under measured ones, and DD-PBE0's and HISS's are 8 to 9% over.", "cell": {"atoms": "In24 Ga48 O108", "side_Å": 13.1, "film's_density_g/cm³": 5.82}, "site": "cell 4, site 93 (InGa3), an O that was chosen at random, apart from its cell's others", "that_O_in_the_perfect_film": {"its_metals_(and_how_many_O_each_has)": "Ga at 1.93 Å (5 O), Ga at 1.95 Å (5 O), Ga at 1.97 Å (5 O), In at 2.15 Å (5 O)", "Bader_charge_e": -1.34, "electron's_potential_energy_over_the_mean_at_O_eV": -0.09, "atoms_within_3.5_Å_of_it_xyz": "O 0.00 0.00 0.00; Ga 1.18 0.12 -1.52; Ga -0.44 0.97 1.64; Ga 0.96 -1.48 0.88; In -1.83 0.22 -1.11; O 1.35 -1.72 -1.05; O -2.14 1.01 0.92; O 0.19 -0.59 2.48; O -0.22 0.97 -2.45; O 1.08 2.03 1.66; O 2.60 1.24 -0.86; O 2.67 -0.92 1.21; O 0.14 -3.10 1.10; O -2.48 -1.78 -1.27; O -1.25 3.08 -1.08"}, "cell's_gap_eV": {"r²SCAN": 1.86, "HSE06": 2.96, "DD-PBE0": 4.0, "HISS": 3.95, "HSE06, relaxed": 3.01}, "calculated_static_permittivity_in_the_correction": 12.8, "charges": [{"charge": "+1", "starting_structures": "35", "it_is": "a fluoride ion", "its_anions": [{"atom": "F", "its_metals_(and_how_many_O_each_has)": "Ga at 1.92 Å (4 O), Ga at 2.01 Å (4 O), In at 2.48 Å (4 O)", "Bader_charge_e": -0.8}], "from_the_chosen_site_Å": 1.12, "film's_change": {"furthest_move": "O by 1.00 Å", "move_over_0.5_Å": "5 O and 3 Ga", "bonds_broken": "2 Ga–O", "bonds_made": "1 In–O and 2 Ga–O"}, "atoms_within_3.5_Å_xyz": "F 0.00 0.00 0.00; Ga -0.65 -0.19 1.79; Ga 1.02 -0.90 -1.48; In -1.95 -1.01 -1.14; O -2.27 -0.41 0.92; O -0.42 -0.17 -2.45; O 0.99 0.64 2.28; O 2.46 0.18 -0.85; O 0.23 -2.52 -0.88; O -1.49 2.07 -1.20; O 0.05 -1.86 2.21; In 2.85 0.10 1.35; Ga -0.34 3.21 -0.42; Ga -0.22 1.66 -2.81; O 2.42 -2.04 0.86; O 1.03 2.69 -1.62; Ga 0.97 -3.16 0.90", "its_own_atoms'_wavenumbers_cm⁻¹": [493, 276, 224], "formation_energy_eV": {"r²SCAN": -1.07, "HSE06": -0.78, "DD-PBE0": -0.34, "HSE06, relaxed": -0.74}, "of_which_the_images'_correction_in_r²SCAN_eV": 0.08, "to_add_for_a_free_energy_eV": {"against": "1 bar of F₂ and 0.2 bar of O₂"}}, {"charge": "−1", "starting_structures": "57, of which 33 shared their charge with a band, or had no bond to hold it", "it_is": "a fluoride ion, with two electrons trapped near it", "its_anions": [{"atom": "F", "its_metals_(and_how_many_O_each_has)": "Ga at 1.88 Å (4 O), Ga at 2.12 Å (4 O)", "Bader_charge_e": -0.8}], "trapped_electrons": {"of_the_highest_filled_level": "In with 3 O has 25% (and gains 0.78 e), Ga with 4 O has 16% (and gains 0.42 e)", "closest_of_those_metals": "In–Ga at 2.58 Å, against 3.04 in the perfect film"}, "from_the_chosen_site_Å": 1.88, "film's_change": {"furthest_move": "Ga by 1.44 Å", "move_over_0.5_Å": "1 Ga and 9 O", "bonds_broken": "2 In–O and 2 Ga–O", "bonds_made": "3 In–O and 1 Ga–O"}, "atoms_within_3.5_Å_xyz": "F 0.00 0.00 0.00; Ga -0.72 -0.78 1.55; Ga -0.23 2.05 -0.53; O 0.97 -0.27 2.32; O -1.44 1.31 -1.65; O -2.39 -0.96 0.70; O 0.22 2.44 1.16; O 1.15 1.91 -1.80; O 2.77 -0.42 -0.77; O -0.46 -2.60 1.64; In -2.18 -1.93 -1.23; O -1.31 0.53 2.89; Ga 0.31 1.53 2.82; In 2.93 -0.58 1.29; Ga 0.00 1.10 -3.17; O 0.16 -0.71 -3.37; Ga 2.94 1.46 -1.08; Ga 0.01 -2.38 -2.52", "its_own_atoms'_wavenumbers_cm⁻¹": [454, 262, 217], "trapped_electrons'_Kohn–Sham_level_from_the_conduction_edge_eV": {"r²SCAN": -0.75, "HSE06": -1.4, "DD-PBE0": -2.33, "HISS": -1.99, "HSE06, relaxed": -1.44}, "formation_energy_eV": {"r²SCAN": 0.49, "HSE06": 0.39, "DD-PBE0": -0.01, "HISS": 0.22, "HSE06, relaxed": 0.34}, "of_which_the_images'_correction_in_r²SCAN_eV": 0.1, "to_add_for_a_free_energy_eV": {"against": "1 bar of F₂ and 0.2 bar of O₂"}}], "between_the_charges'_forms_in_r²SCAN_Å": {"+1 and −1": 0.8}, "levels_from_the_conduction_edge_eV": {"(+1/−1)": {"r²SCAN": 0.78, "HSE06": 0.58, "DD-PBE0": 0.16, "HISS": 0.27, "HSE06, relaxed": 0.54}}, "stablest_of_these_charges_at_the_conduction_edge,_before_any_hop": {"r²SCAN": "+1", "HSE06": "+1", "DD-PBE0": "+1", "HISS": "+1", "HSE06, relaxed": "+1"}, "those_methods_agree_on_it": true, "notes": ["At charge −1 the ion lies 1.9 Å from its site, so that form may be better seen as an added ion near a neutral vacancy.", "In r²SCAN, HSE06, DD-PBE0, HISS and relaxed HSE06 it's a shallow donor here, unless the ion can leave its site behind, and this form at −1 is at most metastable."], "note_on_the_runs": "A run of rough relaxations has up to four, with the time of all and the steps of the longest.", "run_times": ["rough r²SCAN relaxations of a search, in our DFT code, 42 runs (180 atoms): 107 to 2,929 s each on 4 vCPUs (AMD EPYC, Intel Xeon).", "relaxations with a learned potential, and not DFT (180 atoms): 7 s on one shared H100.", "r²SCAN relaxation and single point, in our DFT code, 3 runs (180 atoms): 253 to 447 s each on 8 vCPUs (AMD EPYC, Intel Xeon).", "single points in HSE06, DD-PBE0, HISS, with the search for lower states, in our DFT code, 2 runs (180 atoms): 42 to 58 s each on one H100.", "HSE06 relaxation and single point, in our DFT code, 2 runs (180 atoms): 26 to 33 s each on one H100.", "r²SCAN force constants by finite differences, in our DFT code, 3 runs (180 atoms): 257 to 693 s each on 8 vCPUs (AMD EPYC, Intel Xeon).", "the molecule F₂ in each method, with its modes, in our DFT code (2 atoms): 392 s on 8 vCPUs (Intel Xeon).", "the molecule O₂ in each method, in our DFT code (2 atoms): 44 s on one H200.", "rough r²SCAN relaxations of a search, in our DFT code (180 atoms): 8 s on one H200.", "r²SCAN relaxation and single point, in our DFT code (180 atoms): 12 s on one H200.", "single points in HSE06, DD-PBE0, HISS, with the search for lower states, in our DFT code (180 atoms): 38 s on one H200.", "HSE06 relaxation and single point, in our DFT code (180 atoms): 19 s on one H200.", "single points in r²SCAN, HSE06, DD-PBE0, HISS, with the search for lower states, in our DFT code (180 atoms): 125 s on one H200.", "single points in HSE06, with the search for lower states, in our DFT code (180 atoms): 38 s on one H200."]}